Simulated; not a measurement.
{"material": "Cr₃Ga on O-terminated diamond(111)", "family": "contacts to diamond", "design": {"semiconductor": "diamond", "face": "(111)", "contact": "Cr3Ga", "termination": "O"}, "name": "Cr₃Ga on O-terminated diamond(111)", "semiconductor": "diamond", "semiconductor_face": "(111)", "contact": "Cr3Ga", "contact_structure": "relaxed from COD 1524415", "contact_space_group": "Pm-3n", "spin": "none, so any magnetic order is left out", "terminating_element": "O", "segregated_element": null, "method": "Periodic cells of alternating semiconductor and contact, each with two interfaces and its own orientation of the contact, which takes the strain. The learned potential PET-MAD chose each cell's endings and arrangement. Our DFT code then relaxed all but the semiconductor's middle in r²SCAN (PAW, 480 eV). A barrier joins r²SCAN's Fermi level to the bulk's HSE06 band edges through the electrostatic potential in that middle, with spin–orbit coupling in the valence edge. It and the interface energy are means of the cell's two interfaces. The interface energy is against the bulk semiconductor and the strained contact, whose strain energy is the learned potential's, at the chemical potentials given, which are in the middle of any range that is left free, and against the pure element for any added atoms. That with no reservoir has each cell at the potentials that favour it least, of those that the two crystals allow. A relaxation has settled once its forces are under 0.12 eV/Å and the next step promises under 0.03 eV, or once they are under 0.35 eV/Å and two steps have gained under 0.03 eV.", "check_against_measurements": {"summary": "This method failed its comparison with measurements on such contacts. Against published hole barriers of 38 contacts on bare or terminated diamond, it was 0.62 eV off (root mean square), and 0.31 eV too high on average. The difference between two contacts or terminations was 0.66 eV off, which ties with the 0.67 eV of predicting none. Compounds and interface energies are unchecked. That comparison came before terminated faces were made to keep their order, and a rerun of most of those cases was no better. The calculated gap is 5.30 eV, against a measured 5.47 (as quoted by Baumann and Nemanich, Journal of Applied Physics 83, 2072, 1998). So these values are this method's, and aren't known to be a real contact's.", "properties": {}}, "notes": ["with one cell, the barrier is that of the arrangement found, and another search could give a different one", "the interface energy includes the added atoms' binding, against their own gas or crystal, so it can be negative", "every interface is clean and at 0 K; the search lets the outer 3 to 4 Å of each crystal mix, which for a reactive metal can take up most or all of the contact, as that may be only 11 Å thick", "the search is short and can miss the lowest arrangement, and the barriers have no image lowering or band bending", "the k-mesh is shifted to leave out the zone's centre, so states at a band's very edge aren't sampled; a negative barrier means that the Fermi level lies in the band, and its size is rough", "VASP supplied the band edges' small steps from the k-mesh to the true extrema, and the spin–orbit shift", "each face has one terminating atom for each of its outer atoms, and the search favoured arrangements that keep that layer on it under the contact"], "electron_barrier_eV": 2.61, "hole_barrier_eV": 2.69, "hse06_band_gap_eV": 5.3, "interface_energy_J_per_m2": -4.13, "interface_energy_with_no_reservoir_J_per_m2": -4.11, "values_are": "means over the cells", "cells_without_a_result": 0, "barrier_standard_error_eV": 0.52, "barrier_standard_error_is": "from the 0.52 eV by which such a contact's cells usually scatter", "chemical_potentials_against_the_elements_eV": {"C": 0.0, "Cr": -0.03, "Ga": -0.1}, "cells": [{"contact_face": "(210)", "contact_strains_percent": [-1.1, -4.2], "area_angstrom2": 43.9, "formula": "C144Cr36Ga11O16", "electron_barrier_eV": 2.61, "hole_barrier_eV": 2.69, "interface_energy_J_per_m2": -4.13, "k_mesh": [6, 4, 1], "largest_force_eV_per_angstrom": 0.144, "relaxation_settled": true, "thickest_mixed_layer_angstrom": 0.0, "contact_atoms": 47, "contact_atoms_over_3.6_angstrom_from_the_semiconductors": 33, "structure_from_the_learned_potential": {"lattice_angstrom": [[0.0, 4.361, 0.0], [-10.071, 0.0, 0.0], [3.176, -0.944, 32.991]], "species": ["Cr", "Cr", "Cr", "Cr", "Cr", "Ga", "Cr", "Ga", "Ga", "Cr", "Cr", "Cr", "Cr", "Cr", "Cr", "O", "O", "O", "O", "O", "O", "O", "O", "C", "C", "C", "C", "C", "C", "C", "C", "C", "C", "C", "C", "C", "C", "C", "C", "C", "C", "C", "C", "C", "C", "C", "C", "C", "C", "C", "C", "C", "C", "C", "C", "C", "C", "C", "C", "C", "C", "C", "C", "C", "C", "C", "C", "C", "C", "C", "C", "C", "C", "C", "C", "C", "C", "C", "C", "C", "C", "C", "C", "C", "C", "C", "C", "C", "C", "C", "C", "C", "C", "C", "C", "C", "C", "C", "C", "C", "C", "C", "C", "C", "C", "C", "C", "C", "C", "C", "C", "C", "C", "C", "C", "C", "C", "C", "C", "C", "C", "C", "C", "C", "C", "C", "C", "C", "C", "C", "C", "C", "C", "C", "C", "C", "C", "C", "C", "C", "C", "C", "C", "C", "C", "C", "C", "C", "C", "C", "C", "C", "C", "C", "C", "C", "C", "C", "C", "C", "C", "C", "C", "C", "C", "C", "C", "O", "O", "O", "O", "O", "O", "O", "O", "Cr", "Cr", "Cr", "Cr", "Cr", "Cr", "Ga", "Ga", "Cr", "Ga", "Cr", "Cr", "Cr", "Cr", "Cr", "Ga", "Cr", "Cr", "Cr", "Cr", "Ga", "Cr", "Cr", "Ga", "Cr", "Cr", "Cr", "Cr", "Ga", "Cr", "Cr", "Ga"], "cartesian_positions_angstrom": [[-5.961, 0.135, -13.972], [-2.597, 2.296, -13.39], [-7.598, 2.237, -13.424], [-9.877, 1.147, -13.399], [-9.903, 3.357, -13.362], [-5.072, 2.33, -13.257], [-3.874, 0.143, -13.008], [-7.731, 0.04, -12.22], [-1.137, 2.183, -11.507], [-2.5, 4.349, -11.202], [-5.161, 4.308, -11.192], [-3.73, 2.168, -11.177], [-6.426, 2.145, -11.144], [-8.738, 2.172, -11.133], [-9.97, 0.03, -11.132], [-3.791, 0.693, -9.933], [-5.046, 2.882, -9.912], [-2.5, 2.901, -9.886], [-1.235, 0.751, -9.889], [-6.324, 0.729, -9.882], [-10.062, 2.914, -9.867], [-7.554, 2.935, -9.851], [-8.77, 0.73, -9.847], [-3.777, 0.722, -8.478], [-2.519, 2.91, -8.475], [-5.036, 2.894, -8.464], [-6.294, 0.726, -8.479], [-1.256, 0.728, -8.472], [-7.558, 2.904, -8.455], [-10.064, 2.919, -8.454], [-8.814, 0.734, -8.45], [-2.52, 1.454, -7.973], [-5.035, 1.444, -7.964], [-1.26, 3.639, -7.958], [-3.777, 3.632, -7.971], [-6.294, 3.629, -7.965], [-8.811, 3.638, -7.938], [-10.073, 1.461, -7.955], [-7.548, 1.456, -7.947], [-2.52, 1.454, -6.42], [-1.253, 3.634, -6.412], [-3.777, 3.64, -6.422], [-8.809, 3.631, -6.401], [-6.29, 3.634, -6.42], [-5.028, 1.449, -6.414], [-7.546, 1.448, -6.41], [-10.071, 1.456, -6.417], [-2.515, 4.36, -5.908], [-7.549, 4.356, -5.899], [-1.257, 2.178, -5.905], [-8.809, 2.175, -5.899], [-3.776, 2.188, -5.912], [-6.286, 2.181, -5.91], [0.005, 4.366, -5.898], [-5.036, 4.357, -5.905], [-2.523, -0.003, -4.364], [-7.553, 4.352, -4.362], [-8.807, 2.177, -4.362], [-1.259, 2.177, -4.364], [-3.776, 2.179, -4.367], [0.0, 0.0, -4.356], [-6.291, 2.179, -4.369], [-5.035, 0.002, -4.361], [-3.776, 0.727, -3.852], [-5.035, 2.905, -3.854], [-1.265, 0.723, -3.854], [-2.516, 2.904, -3.855], [-8.806, 0.725, -3.85], [0.003, 2.903, -3.854], [-6.298, 0.726, -3.855], [-7.549, 2.901, -3.85], [-3.777, 0.727, -2.313], [-5.036, 2.907, -2.313], [-1.259, 0.727, -2.313], [-2.518, 2.907, -2.313], [-8.812, 0.727, -2.313], [0.0, 2.907, -2.313], [-6.294, 0.727, -2.313], [-7.553, 2.907, -2.313], [-2.518, 1.454, -1.799], [-3.777, 3.634, -1.799], [0.0, 1.454, -1.799], [-1.259, 3.634, -1.799], [-7.553, 1.454, -1.799], [-8.812, 3.634, -1.799], [-5.036, 1.454, -1.799], [-6.294, 3.634, -1.799], [-2.518, 1.454, -0.257], [-3.777, 3.634, -0.257], [0.0, 1.454, -0.257], [-1.259, 3.634, -0.257], [-7.553, 1.454, -0.257], [-8.812, 3.634, -0.257], [-5.036, 1.454, -0.257], [-6.294, 3.634, -0.257], [-1.259, 2.18, 0.257], [-2.518, 4.361, 0.257], [-8.812, 2.18, 0.257], [0.0, 4.361, 0.257], [-6.294, 2.18, 0.257], [-7.553, 4.361, 0.257], [-3.777, 2.18, 0.257], [-5.036, 4.361, 0.257], [-1.259, 2.18, 1.799], [-2.518, 4.361, 1.799], [-8.812, 2.18, 1.799], [0.0, 4.361, 1.799], [-6.294, 2.18, 1.799], [-7.553, 4.361, 1.799], [-3.777, 2.18, 1.799], [-5.036, 4.361, 1.799], [0.0, 2.907, 2.313], [-1.259, 0.727, 2.313], [-7.553, 2.907, 2.313], [-8.812, 0.727, 2.313], [-5.036, 2.907, 2.313], [-6.294, 0.727, 2.313], [-2.518, 2.907, 2.313], [-3.777, 0.727, 2.313], [-0.001, 2.908, 3.851], [-1.266, 0.726, 3.85], [-7.556, 2.91, 3.852], [-8.814, 0.733, 3.852], [-5.038, 2.908, 3.854], [-6.293, 0.729, 3.856], [-2.523, 2.909, 3.851], [-3.777, 0.727, 3.853], [-0.007, 1.453, 4.365], [-1.263, 3.633, 4.365], [-8.814, 3.638, 4.365], [-2.522, 1.457, 4.368], [-3.78, 3.634, 4.369], [-7.551, 1.456, 4.367], [-5.033, 1.455, 4.369], [-6.296, 3.635, 4.367], [0.003, 1.455, 5.904], [-1.257, 3.633, 5.905], [-8.811, 3.634, 5.904], [-2.518, 1.452, 5.91], [-3.78, 3.63, 5.911], [-7.546, 1.453, 5.91], [-5.036, 1.455, 5.913], [-6.287, 3.636, 5.912], [-8.806, 2.18, 6.413], [0.002, -0.001, 6.412], [-1.258, 2.179, 6.416], [-7.55, 4.358, 6.418], [-5.029, 0.002, 6.427], [-6.29, 2.184, 6.431], [-3.778, 2.178, 6.426], [-2.52, 4.356, 6.419], [-8.815, 2.182, 7.952], [-1.264, 2.18, 7.951], [-0.007, -0.002, 7.948], [-7.556, 4.362, 7.964], [-2.516, -0.001, 7.966], [-5.039, 0.012, 7.977], [-3.78, 2.188, 7.976], [-6.298, 2.186, 7.984], [-8.824, 0.724, 8.458], [-10.075, 2.902, 8.457], [-1.259, 0.733, 8.463], [-3.769, 0.734, 8.474], [-5.039, 2.92, 8.482], [-7.562, 2.91, 8.476], [-6.298, 0.73, 8.483], [-2.516, 2.903, 8.485], [-0.043, 2.905, 9.853], [-1.261, 0.705, 9.858], [-8.82, 0.73, 9.872], [-2.484, 2.913, 9.887], [-7.577, 2.886, 9.892], [-6.309, 0.738, 9.896], [-3.766, 0.76, 9.918], [-5.022, 2.944, 9.939], [-8.913, 3.612, 11.133], [-0.075, 1.463, 11.143], [-2.386, 1.5, 11.151], [-5.078, 1.472, 11.186], [-3.654, 3.697, 11.195], [-6.317, 3.648, 11.208], [-7.674, 1.454, 11.52], [-1.083, 3.591, 12.234], [-4.935, 3.486, 13.011], [-3.736, 1.296, 13.268], [-8.981, 0.275, 13.372], [-9.004, 2.486, 13.413], [-1.213, 1.392, 13.437], [-6.211, 1.34, 13.403], [-2.856, 3.488, 13.982], [-6.92, 3.527, 14.395], [-0.826, 3.538, 14.866], [-2.326, 1.341, 15.407], [-4.834, 0.254, 15.436], [-4.834, 2.408, 15.435], [-9.863, 1.353, 15.524], [-7.346, 1.345, 15.448], [-8.832, 3.534, 16.018], [-2.818, 3.523, 16.502], [-6.876, 3.516, 16.982], [-8.36, 1.344, 17.551], [-0.802, 0.276, 17.569], [-0.803, 2.432, 17.571], [-5.845, 1.335, 17.481], [-3.308, 1.343, 17.596], [-4.813, 3.511, 18.136], [-8.783, 3.525, 18.606]]}, "structure_relaxed_in_r2scan": {"lattice_angstrom": [[0.0, 4.361, 0.0], [-10.071, 0.0, 0.0], [3.157, -0.912, 33.2]], "species": ["Cr", "Cr", "Cr", "Cr", "Cr", "Ga", "Cr", "Ga", "Ga", "Cr", "Cr", "Cr", "Cr", "Cr", "Cr", "O", "O", "O", "O", "O", "O", "O", "O", "C", "C", "C", "C", "C", "C", "C", "C", "C", "C", "C", "C", "C", "C", "C", "C", "C", "C", "C", "C", "C", "C", "C", "C", "C", "C", "C", "C", "C", "C", "C", "C", "C", "C", "C", "C", "C", "C", "C", "C", "C", "C", "C", "C", "C", "C", "C", "C", "C", "C", "C", "C", "C", "C", "C", "C", "C", "C", "C", "C", "C", "C", "C", "C", "C", "C", "C", "C", "C", "C", "C", "C", "C", "C", "C", "C", "C", "C", "C", "C", "C", "C", "C", "C", "C", "C", "C", "C", "C", "C", "C", "C", "C", "C", "C", "C", "C", "C", "C", "C", "C", "C", "C", "C", "C", "C", "C", "C", "C", "C", "C", "C", "C", "C", "C", "C", "C", "C", "C", "C", "C", "C", "C", "C", "C", "C", "C", "C", "C", "C", "C", "C", "C", "C", "C", "C", "C", "C", "C", "C", "C", "C", "C", "C", "O", "O", "O", "O", "O", "O", "O", "O", "Cr", "Cr", "Cr", "Cr", "Cr", "Cr", "Ga", "Ga", "Cr", "Ga", "Cr", "Cr", "Cr", "Cr", "Cr", "Ga", "Cr", "Cr", "Cr", "Cr", "Ga", "Cr", "Cr", "Ga", "Cr", "Cr", "Cr", "Cr", "Ga", "Cr", "Cr", "Ga"], "cartesian_positions_angstrom": [[-5.912, 0.115, -14.089], [-2.632, 2.305, -13.539], [-7.583, 2.242, -13.509], [-9.853, 1.107, -13.514], [-9.872, 3.343, -13.508], [-5.102, 2.305, -13.28], [-3.873, 0.114, -13.1], [-7.725, 0.046, -12.324], [-1.149, 2.183, -11.744], [-2.436, 4.331, -11.163], [-5.11, 4.323, -11.182], [-3.721, 2.156, -11.182], [-6.438, 2.148, -11.146], [-8.77, 2.172, -11.154], [-10.041, 0.03, -11.11], [-3.778, 0.691, -9.912], [-5.049, 2.874, -9.913], [-2.512, 2.899, -9.873], [-1.24, 0.752, -9.855], [-6.32, 0.724, -9.879], [-10.062, 2.903, -9.867], [-7.565, 2.94, -9.862], [-8.792, 0.734, -9.858], [-3.775, 0.724, -8.485], [-2.521, 2.907, -8.488], [-5.038, 2.904, -8.491], [-6.298, 0.729, -8.497], [-1.253, 0.722, -8.475], [-7.557, 2.902, -8.485], [-10.061, 2.91, -8.48], [-8.817, 0.735, -8.479], [-2.517, 1.452, -7.974], [-5.037, 1.452, -7.98], [-1.258, 3.63, -7.964], [-3.779, 3.633, -7.974], [-6.294, 3.632, -7.979], [-8.811, 3.636, -7.959], [-10.069, 1.455, -7.954], [-7.554, 1.455, -7.963], [-2.52, 1.453, -6.428], [-1.258, 3.633, -6.422], [-3.781, 3.635, -6.426], [-8.809, 3.638, -6.42], [-6.291, 3.635, -6.431], [-5.03, 1.455, -6.43], [-7.55, 1.453, -6.423], [-10.071, 1.454, -6.418], [-2.519, 4.36, -5.913], [-7.549, 4.361, -5.908], [-1.258, 2.179, -5.909], [-8.811, 2.182, -5.909], [-3.775, 2.181, -5.911], [-6.29, 2.181, -5.916], [0.001, 4.361, -5.904], [-5.036, 4.363, -5.91], [-2.523, 0.003, -4.37], [-7.553, 4.358, -4.367], [-8.811, 2.179, -4.369], [-1.26, 2.181, -4.369], [-3.776, 2.183, -4.369], [-0.005, 0.001, -4.365], [-6.292, 2.181, -4.373], [-5.038, -0.0, -4.367], [-3.78, 0.729, -3.854], [-5.035, 2.906, -3.855], [-1.263, 0.728, -3.854], [-2.517, 2.909, -3.855], [-8.814, 0.726, -3.855], [0.001, 2.907, -3.855], [-6.297, 0.729, -3.855], [-7.552, 2.904, -3.854], [-3.777, 0.727, -2.313], [-5.036, 2.907, -2.313], [-1.259, 0.727, -2.313], [-2.518, 2.907, -2.313], [-8.812, 0.727, -2.313], [0.0, 2.907, -2.313], [-6.294, 0.727, -2.313], [-7.553, 2.907, -2.313], [-2.518, 1.454, -1.799], [-3.777, 3.634, -1.799], [0.0, 1.454, -1.799], [-1.259, 3.634, -1.799], [-7.553, 1.454, -1.799], [-8.812, 3.634, -1.799], [-5.036, 1.454, -1.799], [-6.294, 3.634, -1.799], [-2.518, 1.454, -0.257], [-3.777, 3.634, -0.257], [0.0, 1.454, -0.257], [-1.259, 3.634, -0.257], [-7.553, 1.454, -0.257], [-8.812, 3.634, -0.257], [-5.036, 1.454, -0.257], [-6.294, 3.634, -0.257], [-1.259, 2.18, 0.257], [-2.518, 4.361, 0.257], [-8.812, 2.18, 0.257], [0.0, 4.361, 0.257], [-6.294, 2.18, 0.257], [-7.553, 4.361, 0.257], [-3.777, 2.18, 0.257], [-5.036, 4.361, 0.257], [-1.259, 2.18, 1.799], [-2.518, 4.361, 1.799], [-8.812, 2.18, 1.799], [0.0, 4.361, 1.799], [-6.294, 2.18, 1.799], [-7.553, 4.361, 1.799], [-3.777, 2.18, 1.799], [-5.036, 4.361, 1.799], [0.0, 2.907, 2.313], [-1.259, 0.727, 2.313], [-7.553, 2.907, 2.313], [-8.812, 0.727, 2.313], [-5.036, 2.907, 2.313], [-6.294, 0.727, 2.313], [-2.518, 2.907, 2.313], [-3.777, 0.727, 2.313], [-0.005, 2.908, 3.854], [-1.261, 0.729, 3.853], [-7.555, 2.911, 3.854], [-8.813, 0.73, 3.854], [-5.036, 2.908, 3.856], [-6.295, 0.727, 3.855], [-2.521, 2.907, 3.854], [-3.778, 0.729, 3.854], [-0.003, 1.455, 4.368], [-1.264, 3.636, 4.368], [-8.817, 3.636, 4.365], [-2.521, 1.454, 4.37], [-3.778, 3.636, 4.368], [-7.552, 1.457, 4.367], [-5.036, 1.454, 4.37], [-6.295, 3.635, 4.371], [0.002, 1.453, 5.906], [-1.257, 3.634, 5.908], [-8.811, 3.632, 5.905], [-2.516, 1.453, 5.912], [-3.773, 3.632, 5.912], [-7.549, 1.455, 5.908], [-5.032, 1.453, 5.913], [-6.289, 3.636, 5.913], [-8.809, 2.178, 6.419], [0.002, -0.001, 6.42], [-1.257, 2.182, 6.424], [-7.552, 4.363, 6.42], [-5.028, -0.001, 6.426], [-6.288, 2.182, 6.428], [-3.775, 2.178, 6.429], [-2.517, 4.36, 6.428], [-8.811, 2.177, 7.955], [-1.257, 2.178, 7.963], [0.0, -0.002, 7.959], [-7.554, 4.362, 7.962], [-2.516, -0.002, 7.976], [-5.03, 0.002, 7.974], [-3.777, 2.181, 7.978], [-6.293, 2.182, 7.975], [-8.82, 0.722, 8.48], [-10.064, 2.899, 8.478], [-1.256, 0.731, 8.483], [-3.77, 0.728, 8.49], [-5.036, 2.912, 8.486], [-7.557, 2.911, 8.476], [-6.29, 0.725, 8.486], [-2.515, 2.902, 8.497], [-0.02, 2.898, 9.857], [-1.248, 0.694, 9.861], [-8.821, 0.728, 9.867], [-2.494, 2.906, 9.879], [-7.571, 2.88, 9.856], [-6.302, 0.732, 9.873], [-3.762, 0.757, 9.913], [-5.035, 2.942, 9.913], [-8.843, 3.601, 11.11], [-0.043, 1.46, 11.153], [-2.375, 1.483, 11.147], [-5.091, 1.476, 11.182], [-3.701, 3.67, 11.183], [-6.375, 3.661, 11.164], [-7.663, 1.448, 11.738], [-1.088, 3.585, 12.323], [-4.939, 3.516, 13.098], [-3.711, 1.324, 13.279], [-9.012, 0.289, 13.504], [-9.03, 2.522, 13.51], [-1.229, 1.388, 13.506], [-6.181, 1.326, 13.535], [-2.899, 3.515, 14.086], [-6.948, 3.528, 14.488], [-0.813, 3.544, 14.973], [-2.373, 1.36, 15.469], [-4.843, 0.28, 15.503], [-4.835, 2.415, 15.505], [-9.912, 1.366, 15.628], [-7.382, 1.356, 15.555], [-8.871, 3.547, 16.113], [-2.828, 3.539, 16.598], [-6.855, 3.532, 17.082], [-8.344, 1.362, 17.64], [-0.821, 0.303, 17.691], [-0.813, 2.438, 17.693], [-5.814, 1.352, 17.569], [-3.282, 1.358, 17.728], [-4.841, 3.534, 18.224], [-8.779, 3.552, 18.707]]}}], "run_times": ["structure search with the learned potential PET-MAD, 4 runs (195 to 308 atoms): 1,577 to 2,608 s each on 16 vCPUs (AMD EPYC).", "r²SCAN relaxation in our DFT code (207 atoms): 537 s on 16 vCPUs (AMD EPYC).", "r²SCAN single point in our DFT code (207 atoms): 1,448 s on 16 vCPUs (Intel Xeon)."]}